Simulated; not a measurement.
{"formula": "Li3Ni3FeO8", "space_group": "P-1", "property": "relaxed structure and formation energy", "method": {"name": "r²SCAN+U (U = 2.4 eV on Ni and 2.5 eV on Fe)", "program": "dft", "known_error": "On oxides and halides with a U in our tests, it missed measured formation enthalpies by 0.03 eV per atom and volumes by 1% on average. Its competing phases and elements may have used any of our builds. Put on one zero, their energies agreed within 0.13 meV per atom in nine of ten, but about one magnetic run in fifty ended in another state."}, "notes": ["A learned potential took the relaxation's first steps, and DFT finished it. No distortion of lower symmetry was looked for, except any that an order of spins or orbitals brings, so the crystal may be unstable against one.", "The hull is built from a list of measured and predicted phases of these elements, in the same method. Most of those were relaxed by a learned potential and then loosely by DFT, which in a few left the potential's cell as it was.", "The energies of the metals with a U, and of O₂, F₂ and Cl₂, each have a shift that is fitted to measured formation enthalpies.", "A label such as Li1 counts that element's sites, in the structure's order.", "The formation energy is relative to bcc Li, Ni's fitted energy, Fe's fitted energy and O₂'s fitted energy.", "In our tests on oxides, the gap in r²SCAN with a U missed measured ones by 0.5 eV on average, and was about as often too wide as too narrow.", "r²SCAN+U can choose the wrong magnetic order, or give one to a crystal that really has none."], "caution": "Some of these results are doubtful; see the notes after them.", "structure": {"cell": {"a": 5.729, "b": 5.738, "c": 5.756, "alpha": 118.89, "beta": 90.5, "gamma": 119.63}, "sites": [["Li", "1a", 0, 0, 0], ["Li", "1c", 0, 0.5, 0], ["Li", "1d", 0.5, 0, 0], ["Ni", "1b", 0, 0, 0.5], ["Ni", "1f", 0.5, 0, 0.5], ["Ni", "1g", 0, 0.5, 0.5], ["Fe", "1h", 0.5, 0.5, 0.5], ["O", "2i", 0.2022, 0.9502, 0.7154], ["O", "2i", 0.2424, 0.5119, 0.7309], ["O", "2i", 0.249, 0.5374, 0.2914], ["O", "2i", 0.2526, 0.0112, 0.287]], "relaxed_in": "r²SCAN+U (U = 2.4 eV on Ni and 2.5 eV on Fe)", "before_relaxation": {"source": "a calculated one from the Materials Project", "space_group": "C2/m", "cell": {"a": 10.113, "b": 5.779, "c": 5.851, "beta": 123.98}, "sites": [["Li", "2a", 0, 0, 0], ["Li", "4e", 0.25, 0.25, 0], ["Ni", "2c", 0, 0, 0.5], ["Ni", "4f", 0.25, 0.25, 0.5], ["Fe", "2d", 0, 0.5, 0.5], ["O", "4i", 0.2238, 0, 0.7041], ["O", "4i", 0.2618, 0, 0.277], ["O", "8j", 0.0018, 0.2344, 0.2785]]}}, "values": {"formation_energy_eV_per_atom": -1.47, "energy_above_hull_meV_per_atom": 34, "band_gap_eV": 0.27, "gap_is_direct": false, "least_direct_gap_eV": 0.87, "density_g_per_cm3": 4.64, "volume_Å3_per_atom": 9.08, "magnetic_order": "ferrimagnetic", "kind_of_order_is_decided_in_this_method": true, "net_moment_μB_per_formula_unit": 5.0, "dimensions_of_bonding": 3, "is_polar": false, "nearest_neighbours_Å": {"Ni–O": 1.86, "Fe–O": 2.0, "Li–O": 2.0}, "neighbours": {"Li1 and Li3": "6 O at 2.00 to 2.23 Å [LiO₆ octahedron, uneven bonds, angles 79 to 101°]", "Li2": "6 O (2 at 2.05, 2 at 2.09 and 2 at 2.12 Å) [LiO₆ octahedron, angles 81 to 99°]", "Ni1 and Ni2": "6 O at 1.90 to 2.12 Å [NiO₆ octahedron, uneven bonds, angles 80 to 100°]", "Ni3": "6 O (2 at 1.86 and 4 at 1.87 Å) [NiO₆ octahedron]", "Fe": "6 O (2 at 2.00 and 4 at 2.02 Å) [FeO₆ octahedron, angles 81 to 99°]", "O1": "3 Ni (1 at 1.86, 1 at 1.90 and 1 at 2.10 Å) and 2 Li at 2.00 and 2.17 Å", "O2": "2 Ni at 1.87 and 2.12 Å, 1 Fe at 2.00 Å and 2 Li at 2.03 and 2.09 Å", "O3": "2 Ni at 1.87 and 1.92 Å, 1 Fe at 2.02 Å and 2 Li at 2.05 and 2.23 Å", "O4": "2 Ni at 1.90 and 1.91 Å, 1 Fe at 2.02 Å and 3 Li (1 at 2.12, 1 at 2.14 and 1 at 2.18 Å)"}, "shortest_distances_of_other_pairs_Å": {"Li–Li": 2.86, "Ni–Ni": 2.86, "Ni–Fe": 2.86, "Li–Ni": 2.88, "Li–Fe": 2.91}, "lowest_mixture_of_other_formulas": [{"formula": "Li2NiO3", "space_group": "C2/m", "share_of_atoms": 0.509, "formation_energy_eV_per_atom": -1.604, "structure_is_from": "the Materials Project"}, {"formula": "NiFe2O4", "space_group": "Imma", "share_of_atoms": 0.233, "formation_energy_eV_per_atom": -1.598, "structure_is_from": "the Materials Project"}, {"formula": "LiNi2O4", "space_group": "P4_332", "share_of_atoms": 0.212, "formation_energy_eV_per_atom": -1.234, "structure_is_from": "the Materials Project"}, {"formula": "Ni7O8", "space_group": "Fm-3m", "share_of_atoms": 0.045, "formation_energy_eV_per_atom": -1.166, "structure_is_from": "our own calculations"}], "energy_above_that_mixture_meV_per_atom": 34}, "notes_on_the_results": {"notes": ["The crystal's relaxation began in space group C2/m with 15 atoms in the primitive cell, and didn't keep that symmetry.", "Through their 6 O, Li1 and Li3 each share edges with 4 Li, 4 Ni and 2 Fe, and corners with 6 Ni. Through its 6 O, Li2 shares edges with 4 Li and 6 Ni, and corners with 6 Fe. Through their 6 O, Ni1 and Ni2 each share edges with 4 Li, 4 Ni and 2 Fe, and corners with 6 Li. Through its 6 O, Ni3 shares edges with 6 Li, 4 Ni and 2 Fe. Through its 6 O, Fe shares edges with 4 Li and 6 Ni, and corners with 6 Li.", "Another structure of this formula, one from the Materials Project in space group C2/m, lies 9 meV per atom above the crystal.", "Against the structure on which the magnetic orders were first compared, the lowest one's relaxation strains the crystal by up to 1.3% and shifts atoms by up to 0.18 Å.", "Occupations of the d shells' natural orbitals, out of 1 for each spin, with U = 2.5 eV on Fe and 2.4 eV on Ni: Ni3, majority 1.00 × 2, 0.99, 0.56, 0.53 and minority 1.00 × 2, 0.99, 0.54, 0.52; Ni1, majority 1.00 × 2, 0.99 × 2, 0.60 and minority 1.00, 0.99 × 2, 0.36, 0.25; Ni2, majority 1.00 × 2, 0.99 × 2, 0.63 and minority 1.00 × 2, 0.99, 0.34, 0.23; Fe, majority 1.00 × 3, 0.99 × 2 and minority 0.29, 0.26, 0.09 × 2, 0.08.", "The electrons with a U may settle in several states, and this is the lowest that a search found in this cell.", "The band gap runs from the top of the valence bands at Γ in the majority spin to the bottom of the conduction bands at a point near k = (0.7, −0.45, 0.25) in the other. The least direct gap within one spin lies at a point near k = (0.34, −0.33, 0.37). Here k is in the reciprocal axes of the conventional cell."]}, "run_times": {"relaxation_and_ground_state": ["r²SCAN+U single point, 16 runs (15 atoms): from 13 s (5×5×5 k-mesh, light settings) to 39 s (4×4×4 k-mesh, spin-polarised) on 4 vCPUs (Intel Xeon), summing to 6.2 min.", "r²SCAN+U single point, 40 runs (spin-polarised): from 5 s (15 atoms, 90 k-points, light settings) to 2.0 min (30 atoms, 168 k-points) on 16 vCPUs, summing to 16 min.", "r²SCAN+U search for the lowest filling of the orbitals, 5 runs (15 atoms, spin-polarised, light settings): from 21 s to 49 s (both of those: 3×3×3 k-mesh) on 4 vCPUs (Intel Xeon), summing to 2.7 min.", "r²SCAN+U relaxation, 14 runs (spin-polarised): from 15 s (15 atoms, 300 k-points, 7 steps) to 1.9 min (30 atoms, 375 k-points, 6 steps) on 16 vCPUs, summing to 17 min.", "r²SCAN+U single point with band energies, 3 runs (15 atoms, 750 k-points, spin-polarised): from 58 s (bands at 37 k-points) to 81 s (bands at 15 k-points) on 16 vCPUs (Intel Xeon), summing to 3.6 min.", "Together these used 10 vCPU-hours."]}}